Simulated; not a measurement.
{"formula": "LiRhP", "space_group": "P4/nmm", "property": "Bader charges", "method": {"name": "r²SCAN, with Bader's analysis of the density", "program": "our DFT code", "known_error": "In our tests on over 100 crystals, our DFT code's and VASP's mean charges of an element differed by 0.01 e in the median, and by about 0.3 e at most, in perchlorates, where our DFT code's match a calculation with all the electrons."}, "notes": ["A Bader charge is not an oxidation state: in a salt it's usually smaller, and in an alloy it also counts how the atoms share the space.", "Our own script averages the atoms' charges, and gives any maximum of the density on a bond between two like atoms of a non-metal or metalloid to those atoms.", "Electrons between the atoms, as in an electride, count as an atom's unless the density has a maximum there."], "caution": "The crystal's structure or ground state is in some doubt; see the notes after the results.", "values": {"mean_charges_e": {"Li": 0.88, "Rh": -0.29, "P": -0.58}, "mean_basin_volumes_Å3": {"Li": 3.7, "Rh": 17.2, "P": 24.0}}, "structure": {"origin_choice": 2, "cell": {"a": 3.907, "c": 5.884}, "sites": [["Li", "2c", 0.25, 0.25, 0.3454], ["Rh", "2a", 0.75, 0.25, 0], ["P", "2c", 0.25, 0.25, 0.7762]], "relaxed_in": "r²SCAN", "starting_structure": "a calculated one, made by putting other elements into a structure from the Materials Project or the Crystallography Open Database and relaxing it with the learned potential PET-OMat"}, "ground_state": {"method": "r²SCAN", "program": "our DFT code", "energy_above_hull_meV_per_atom": 82, "magnetic_order": "none"}, "notes_on_the_results": {"notes": ["The remaining notes are on the crystal's structure and ground state.", "The crystal lies 82 meV per atom above another structure of this formula, one built by analogy with a form of ScCoP, in space group Pnma."]}, "run_times": {"this_property": ["Our DFT code, r²SCAN single point with Bader charges (6 atoms, 972 k-points): 19 s on 4 vCPUs (Intel Xeon)."]}}